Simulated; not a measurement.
{"formula": "BiGa2S4", "space_group": "P4/nnc", "property": "point defect", "of": {"defect": "F on S's site"}, "method": {"name": "r²SCAN supercell at one k-point, searched from several starting structures in PBEsol, corrected for its size, and set against HSE06's band edges", "program": "VASP 6.6.1, with our DFT code for the band edges and the permittivity, and pydefect 0.10.1 for the correction"}, "notes": ["Charges from +1 to −3 were calculated, in a supercell of 56 atoms whose images lie 10.7 Å apart. There, at one mean-value k-point, away from Γ, VASP relaxed 15 defect structures with PBEsol, and then, with r²SCAN, the best at each charge that the defect held. A relaxation stops, often at its first step in the second functional, once it is predicted to gain under 4 meV more in the first or 8 meV in the second, and that gain is counted. One that runs out of steps may have up to 50 meV left. The size correction (after Kumagai and Oba) uses a static permittivity of 9.1 to 17.3 by axis.", "Only the nearest neighbours are listed, so longer bonds may be left out. In such a compound of Bi, HSE06's gap may be too wide as well as too narrow, and the levels' depths err with it. The edges' error also passes into the formation energies of charged states, and of those with a shallow or localised carrier.", "The remaining notes are on the crystal's structure and ground state.", "Without spin–orbit coupling, the gap in r²SCAN of a compound of Pb, Bi or Po can be far wider than the real one, as it is in PbTe and Bi₂Te₃.", "With spin–orbit coupling a gap in r²SCAN is usually too narrow, so it needn't be nearer the real one than the gap without."], "caution": "Some of these results are doubtful; see the notes after them.", "values": {"host_band_gap_eV": 3.3, "stable_charges": [1, -1], "further_charges_may_be_stable": true, "transition_levels": [{"charges": "+1/-1", "above_valence_band_eV": 2.13, "below_conduction_band_eV": 1.17}], "formation_energy_with_fermi_level_at_valence_band_top_eV": {"+1": -0.71, "0": 1.65, "-1": 3.55}, "formation_energy_with_fermi_level_in_mid_gap_eV": 0.94, "growth_for_these_energies": {"favours_the_defect": "most", "chemical_potentials_from_elements_at_0_K_eV": {"F": -3.67, "S": -0.95}, "in_equilibrium_with": ["elemental Bi", "solid Ga₂S₃ from the Materials Project", "solid GaF₃ from the Materials Project"]}, "capture_of_a_carrier": {"charge_before": -1, "captures": "hole", "zero_phonon_line_eV": 1.89, "relaxation_energy_eV": 1.06, "mean_phonon_energy_meV": 17, "huang_rhys_factor": 64.4, "classical_barrier_to_nonradiative_capture_eV": 0.16, "emission_peak_if_radiative_eV": 0.83, "emission_width_at_300_K_eV": 0.56}}, "structure": {"origin_choice": 2, "cell": {"a": 7.594, "c": 12.113}, "sites": [["Bi", "4e", 0.25, 0.25, 0.1201], ["Ga", "4c", 0.25, 0.75, 0.75], ["Ga", "4d", 0.25, 0.75, 0], ["S", "16k", 0.0891, 0.5903, 0.6252]], "relaxed_in": "r²SCAN", "starting_structure": "a calculated one from the Materials Project"}, "ground_state": {"method": "r²SCAN", "program": "our DFT code", "energy_above_hull_meV_per_atom": 0, "magnetic_order": "none"}, "notes_on_the_results": {"notes": ["Aligned by the mean electrostatic potential, HSE06's valence-band top lies 0.26 eV below r²SCAN's, and its conduction-band bottom 0.16 eV above r²SCAN's, whose gap is 2.88 eV with the supercell's settings. These values leave out spin–orbit coupling, which narrows the ground state's gap by 0.84 eV. Unless it is said below, a deep level stays put while those edges move, so its depth changes by that edge's shift.", "The level (+1/−1) takes more than one electron at once (negative U), and there the charge 0 lies 0.24 eV higher.", "At a charge of +1, it has 2 Ga at 2.00 Å, where S had 2 Ga at 2.29 Å, and lies 0.8 Å off the site. At a charge of −1, it has 2 Ga at 1.84 to 2.46 Å, where S had 2 Ga at 2.29 Å, and lies 1.0 Å off the site, and one Ga atom has moved 0.8 Å towards the defect's site. At a charge of −3, it has 1 Ga at 2.12 Å and 1 Bi at 2.28 Å, where S had 2 Ga at 2.29 Å (of which 2 Ga are now 3.39 to 3.42 Å away), and lies 1.6 Å off the site, and one Bi atom has moved 1.2 Å towards the defect's site.", "At a charge of −1 the defect can capture a hole from the valence-band top, which frees 1.89 eV. The atoms then move, by 13.7 amu^½ Å in mass-weighted distance, and give 1.06 eV to phonons, so the emission peaks at 0.83 eV. Of that relaxation, 0.13 eV is the correction for the cell's size, mostly for the ions' polarisation beyond it. The motion and its forces are only those within the cell. By the forces that set off that motion, the phonons' mean energy is 17 meV, and so the Huang–Rhys factor is 64. That makes the band 0.31 eV wide at half its height in the cold, and 0.56 eV at 300 K. The two states' parabolas cross 0.16 eV up, which is the classical barrier to capture without light. Any error in HSE06's gap passes into these energies. This capture is at the level (0/−1), 1.89 eV above the valence-band top and 1.40 eV below the conduction-band bottom. That isn't among the levels above, since the state at a charge of 0 misses being stable by 0.24 eV where it comes nearest. In that state, with one unpaired electron and 72% of the atoms' spin on one Bi, it has 2 Ga at 1.97 Å, where S had 2 Ga at 2.29 Å, and lies 0.8 Å off the site. Stiff modes rule the phonons' mean energy, so the Huang–Rhys factor is a lower bound. The hole is taken from its band's edge, though by this method it first traps itself in this crystal, by perhaps 0.29 eV, which would lower the zero-phonon line by as much. In our tests in GaN, this method's emission peaks were 0.15 to 0.9 eV too low.", "At a charge of −3, but for the move of the conduction-band bottom to HSE06's, electrons are bound hardly more deeply than in the perfect crystal, if at all, and may lie on the host. So that charge isn't counted. Whether a charge more negative than −1 is stable isn't known, since that turns on an energy that this method can't give.", "These numbers aren't settled, and are only for information. With the Fermi level at the valence-band top, the formation energy came out at 6.56 eV at a charge of −2 and 9.05 eV at −3. Counted from the valence-band top, the runs put the level (−1/−3) at 2.75 eV.", "F₂ is taken as no richer than at 1000 K and 1 bar, and all else is at 0 K. With the Fermi level less than 0.71 eV above the valence-band top its energy is below zero, so it would form until it had pushed the Fermi level back."], "on_the_method": {"known_error": "Twenty donors' levels were 0.15 eV from measured ones on average, but the seven deeper than 0.1 eV were 0.4 off and the worst 1.4; formation energies were 0.5 eV off for Schottky and Frenkel pairs, nearly all in halides, and a like calculation of neutral oxygen vacancies was 0.8 eV off."}}, "run_times": {"this_property": ["Our DFT code, r²SCAN single point (28 atoms, 18 k-points): 13 s on 4 vCPUs (Intel Xeon 6975P-C).", "Our DFT code, HSE06 single point with band energies (28 atoms, 18 k-points, bands at 4 k-points): 2.9 min on 32 vCPUs (AMD EPYC).", "Our DFT code, r²SCAN single point with band energies (28 atoms, 32 k-points, bands at 4 k-points): 20 s on 4 vCPUs (Intel Xeon 6975P-C).", "Our DFT code, r²SCAN DFPT Γ-point phonons, permittivity and Born charges with their ground state (28 atoms, 18 k-points, further k-points of its own for the field's response): 98 s on 16 vCPUs (AMD EPYC).", "pydefect, finite-size charge corrections, 17 runs: 2 to 3 s each on 4 vCPUs, summing to 39 s.", "Its runs, timed or not, include those on the perfect crystal, and any on an element, but not those behind its hull of competing phases."]}}